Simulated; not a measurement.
{"formula": "K3Ce2AcSe6", "space_group": "C2/m", "property": "refractive index and optical absorption", "method": {"name": "r²SCAN+rVV10 by independent particles, moved to HSE06's gap, without excitons, local fields, phonons or spin–orbit coupling", "program": "dft", "known_error": "We have no test on magnets, and in our tests on 54 other crystals with direct gaps over 1.2 eV, it missed the refractive index measured below the gap by 3% on average."}, "notes": ["Spin–orbit coupling, which is left out, splits a partly filled f shell, and may change the gap and this spectrum markedly.", "The onsets share the error of HSE06's gap. We have no test on such magnets, and in our tests on 44 magnetic insulators of 3d metals HSE06 missed the measured gap by 0.7 eV on average.", "Coordinates of k are in the reciprocal axes of the conventional cell.", "The remaining notes are on the crystal's structure and ground state.", "r²SCAN leaves the 4f electron of trivalent Ce at the Fermi level, which can make an insulator a metal. A partly filled 4f shell has several states in r²SCAN, and a calculation can end in one that is up to 0.1 eV per atom above the lowest.", "r²SCAN+rVV10 can choose the wrong magnetic order, or give one to a crystal that really has none."], "caution": "Some of these results are doubtful; see the notes after them.", "structure": {"cell": {"a": 7.673, "b": 13.293, "c": 7.97, "beta": 108.78}, "sites": [["K", "2a", 0, 0, 0], ["K", "4g", 0, 0.3344, 0], ["Ce", "4h", 0, 0.1668, 0.5], ["Ac", "2d", 0, 0.5, 0.5], ["Se", "4i", 0.2294, 0, 0.7168], ["Se", "8j", 0.244, 0.3284, 0.7164]], "relaxed_in": "r²SCAN+rVV10", "starting_structure": "a calculated one from the Alexandria database"}, "values": {"refractive_index_at_long_wavelengths": 2.04, "electronic_permittivity": 4.16, "refractive_index_at_589_nm": 2.1, "refractive_index_at_589_nm_by_polarisation": {"perpendicular to the ab plane": 2.02, "along b": 2.13, "along a": 2.13}, "birefringence_at_long_wavelengths": 0.096, "birefringence_at_589_nm": 0.111, "abbe_number": 25, "onset_of_direct_absorption_at_1_per_μm_eV": 3.31, "onset_above_band_gap_eV": 0.21, "onset_of_direct_absorption_at_10_per_μm_eV": 5.11, "direct_absorption_at_589_nm_per_μm": 0, "efficiency_of_an_ideal_solar_cell_0.5_μm_thick_by_direct_absorption_percent": 1.1}, "ground_state": {"method": "r²SCAN+rVV10", "program": "dft", "energy_above_hull_meV_per_atom": 4, "magnetic_order": "antiferromagnetic", "kind_of_order_is_decided_in_this_method": false}, "notes_on_the_results": {"notes": ["Every transition is moved up by 2.23 eV, which makes the least direct gap 3.31 eV, as in HSE06. The band gap in HSE06 is 3.11 eV, and without phonons nothing is absorbed between the two.", "The transition across r²SCAN+rVV10's least direct gap, at the zone-boundary point k = (0, 1, 0.5), is forbidden or nearly so: its Kane energy 2|p|²/m is under 0.01 eV. The first transition at that point whose mean Kane energy is 1 eV or more lies 2.48 eV higher.", "Some polarisation reaches 1 per μm at 3.31 eV, but from 3.40 to 3.71 eV none does, and only at 4.05 eV do they all. The first polarisation lies along a and the last nearly perpendicular to the ab plane, 79° apart. In between, the strongest absorption falls back to 0.34 per μm, at 3.46 eV.", "Up to 10 eV, the mean ε₂, smoothed by 0.1 eV, has peaks of 5.8 at 6.2 eV and 8.0 at 8.5 eV.", "Sunlight (AM1.5G) offers 1.3 mA/cm² above the band gap of 3.11 eV, of which a film 500 nm thick on a mirror, with no reflection at its front, absorbs 0.4 by direct transitions. With only the radiative loss of a perfect absorber with that gap, a film's efficiency would be 1.1%. That is as uncertain as the absorption near the edge.", "The shift exceeds the gap that it corrects, so the strength of the absorption near the edge is uncertain. Where that absorption is strong, the index is uncertain too, even at long wavelengths. In a magnet one shift for all transitions is crude, and those within an ion's own shell, which colour many such crystals, are missing. r²SCAN+rVV10 misplaces the f levels of Ce, so the transitions from or to them are unreliable.", "A weaker band lies below the main absorption, and the onset at 1 per μm may be either's.", "The remaining notes are on the crystal's structure and ground state.", "The magnetic order is undecided, since the lowest states are too close to rank with confidence.", "The gap depends on the order: in r²SCAN+rVV10 and on the same k-points, another state, with a net moment of 2.0 μB per formula unit, has a gap that is 0.12 eV narrower.", "Beside the open 4f shell of trivalent Ce, the gap in r²SCAN+rVV10 usually opens at the 4f levels, and one of this size was typically a third of HSE06's in our tests."]}, "run_times": {"this_property": ["HSE06 single point with band energies (12 atoms, 18 k-points, bands at 6 k-points, spin-polarised): 6.0 min on 32 vCPUs (Intel Xeon).", "r²SCAN+rVV10 single point with independent-particle optics, 2 runs (12 atoms, 108 k-points, spin-polarised): 4.3 min (1 k-point for the optics, 56 empty bands) and 46 min (103 empty bands, k·p interpolation between the k-points) on 16 vCPUs (Intel Xeon).", "Together these used 17 vCPU-hours."]}}